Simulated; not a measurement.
{"formula": "CaGaF5", "space_group": "C2/c", "property": "orbital make-up of the electronic states", "method": {"name": "r²SCAN, with Löwdin's projections of the states", "program": "our DFT code", "known_error": "In our tests on 61 crystals, our DFT code and VASP agreed within 0.05 eV on a centre and 1 point on a share nine times in ten, but another choice of orbitals often changes a share by 10 to 60% of itself, and typically moves a centre by 0.1 eV, or by 0.3 for an early metal's d and 0.7 for a metal's p."}, "notes": ["Our DFT code projects the states on free atoms' orbitals, made orthogonal by Löwdin's method, and our own script averages over energy, so counts and shares are approximate.", "A shell's centre is the mean energy of the middle 80% of its filled states, over all its element's atoms, and its marks are the means around their 10% and 90% points. Its count includes its share of the bonds, so a formally empty shell has one too.", "What a shell has below the lowest energy that is counted, as in the 2s bands of N, O and F, is left out, so its count can be short.", "Energies are from the valence-band top, and states are counted down to −12 eV, or −17 for Ga 4s. A shell may have gaps between its marks, so its centre is a mean and needn't be a level. Weight in a distant band can pull a mark far out, and the centre too.", "The shares of the highest filled and the lowest empty state are means over any states that are degenerate with them. Those within 0.3 eV can differ, since a flatter band nearby can outweigh that state.", "The empty d shell of Ca is projected on for the shares, and not for the counts.", "The d shell of Ca is wide enough to take in part of the neighbours' states, so its weight in the filled states can be too high.", "The remaining notes are on the crystal's structure and ground state.", "The gap of a halide in r²SCAN is typically 25 to 35% too narrow, by our tests."], "caution": "Some of these results are doubtful; see the notes after them.", "structure": {"cell": {"a": 8.915, "b": 6.408, "c": 7.56, "beta": 115.21}, "sites": [["Ca", "4e", 0, 0.4552, 0.25], ["Ga", "4a", 0, 0, 0], ["F", "4e", 0, 0.0739, 0.25], ["F", "8f", 0.0126, 0.2924, 0.9714], ["F", "8f", 0.2271, 0.0206, 0.6173]], "relaxed_in": "r²SCAN", "starting_structure": "a calculated one from the Open Quantum Materials Database"}, "values": {"filled_shells": {"Ga 4s": {"electrons_per_atom": 0.4, "centre_eV": -5.07, "lower_mark_eV": -5.6, "upper_mark_eV": -3.5}, "Ga 4p": {"electrons_per_atom": 0.5, "centre_eV": -2.95, "lower_mark_eV": -4.4, "upper_mark_eV": -1.5}, "F 2p": {"electrons_per_atom": 5.7, "centre_eV": -1.47, "lower_mark_eV": -3.6, "upper_mark_eV": -0.3}}, "shares_within_0.3_eV_of_the_valence_band_top_percent": {"F 2p": 99, "Ca 3d": 1}, "shares_within_0.3_eV_of_the_conduction_band_bottom_percent": {"Ga 4s": 34, "F 2p": 8, "Ga 4p": 1, "the rest": 56}, "shares_of_the_highest_filled_state_percent": {"F 2p": 100}, "shares_of_the_lowest_empty_state_percent": {"Ga 4s": 33, "F 2p": 6, "the rest": 61}}, "ground_state": {"method": "r²SCAN", "program": "our DFT code", "energy_above_hull_meV_per_atom": 0, "magnetic_order": "none"}, "notes_on_the_results": {"notes": ["The rest of the states lies in shells that aren't named, such as most elements' outer s, or in no orbital, as between the atoms. At the conduction-band bottom it is so large that the named shells are a poor description. Most metals' empty p shells aren't projected on, so their neighbours' counts and shares take in part of that weight.", "The remaining notes are on the crystal's structure and ground state.", "The crystal's relaxation moved far from the starting structure."]}, "run_times": {"this_property": ["Our DFT code, r²SCAN single point with density of states, 2 runs (14 atoms, 100 k-points, 968-point k-mesh for the density of states): 20 to 21 s each on 16 vCPUs (AMD EPYC).", "Of these, the runs added for the analysis of the shells (methods run: r²SCAN) used 5.6 vCPU-minutes.", "Of these, the runs added for the analysis of the band edges (methods run: r²SCAN) used 5.3 vCPU-minutes.", "A calculation may also rest on runs that weren't added for it."]}}